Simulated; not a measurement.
{"formula": "LaCu2Zn10", "space_group": "Fmmm", "property": "plasma frequency and Fermi velocity", "method": {"name": "r²SCAN", "program": "The DFT code and BoltzTraP2 26.3.1", "known_error": "In our tests on 28 metals, its plasma frequencies missed the measured ones by 13% in the median and were mostly too high, most of all in the magnets Fe and FeSn, at 1.7 and 2.6 times the measured."}, "notes": ["BoltzTraP2 interpolated the bands from 9532 irreducible k-points. The sums over the Fermi surface are at 300 K, without spin–orbit coupling. The plasma frequency is Drude's, unscreened. All electrons are taken to have one mean free path λ, which isn't calculated. Correlations that make electrons heavier are left out."], "values": {"plasma_frequency_eV": 4.98, "rms_fermi_velocity_1e5_m_per_s": 6.98, "resistivity_times_mean_free_path_1e-16_ohm_m2": 15.3, "lowest_plasma_frequency_eV": 4.39, "highest_plasma_frequency_eV": 5.73, "resistivity_times_mean_free_path_along_best_axis_1e-16_ohm_m2": 12.7, "resistivity_times_mean_free_path_along_worst_axis_1e-16_ohm_m2": 17.9}, "structure": {"cell": {"a": 4.956, "b": 12.702, "c": 12.616}, "sites": [["La", "4a", 0, 0, 0], ["Cu", "8e", 0.25, 0.25, 0], ["Zn", "8d", 0.25, 0, 0.25], ["Zn", "16m", 0, 0.1174, 0.3892], ["Zn", "16m", 0, 0.1805, 0.1739]], "relaxed_in": "r²SCAN", "starting_structure": "a calculated one from the Alexandria database"}, "ground_state": {"method": "r²SCAN", "program": "dft", "energy_above_hull_meV_per_atom": 60, "magnetic_order": "none"}, "notes_on_the_results": {"notes": ["The plasma frequency is 5.73 eV along a, 4.71 along b and 4.39 along c, with a root mean square of 4.98. On their own k-mesh, these sums have 0.30 states per eV and atom at the Fermi level.", "The resistivity times λ is 12.7 × 10⁻¹⁶ Ω m² along a, 16.3 along b and 17.9 along c, with a harmonic mean of 15.3."]}, "run_times": {"this_property": ["r²SCAN single point with band energies, 17 runs (13 atoms, 256 k-points): from 10 s (bands at 71 k-points) to 55 s (bands at 1,632 k-points) on 16 vCPUs, summing to 9.2 min.", "BoltzTraP2, band interpolation and Boltzmann transport, 4 runs (13 atoms): from 5 s (6 bands, 71 irreducible k-points) to 16 s (7 bands, 1,323 irreducible k-points) on 4 vCPUs (AMD EPYC), summing to 39 s.", "BoltzTraP2, band interpolation and Boltzmann transport, 2 runs (13 atoms, 7 bands): 41 s (3,264 irreducible k-points) and 7.2 min (9,532 irreducible k-points) on 32 vCPUs (AMD EPYC).", "Together these used 6.7 vCPU-hours."]}}